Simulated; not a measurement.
{"formula": "Sr2Pt3Ga4Ge", "space_group": "P-4m2", "property": "optical response and colour of a metal", "method": {"name": "r²SCAN", "program": "dft", "known_error": "In our tests on 21 metals, its reflectance near 633 nm missed the measured one by 4 percentage points in the median, but by 19 to 28 in copper, TiN and AuAl₂, and in an earlier test by 38 in VN."}, "notes": ["The spectrum is that of independent particles, without local fields or spin–orbit coupling. The free electrons' damping isn't calculated, but taken as 0.1 eV. The transitions between bands are smeared by 0.1 eV, and their lifetimes, which would smooth peaks and dips, are left out.", "A reflectance is a flat surface's at normal incidence, and the colour is that of its mirror reflection in daylight. They and ε are means over polarisations. The film is free-standing and has that mean ε, and the sunlight is AM1.5G. The sphere is far smaller than the wavelength, and a value for a range is a mean over photon energy.", "The lowest plasmon is taken as the first energy at which ε₁ rises through zero with an ε₂ under 2, or under 5 if that zero is sharp. The strongest peak of energy loss can lie far higher. Over 8 eV ε₁ often grazes zero, so the plasmon can be many eV wide, and another zero could have counted. Its energy hasn't been tested against measurement."], "values": {"unscreened_plasma_energy_of_free_electrons_eV": 4.7, "least_unscreened_plasma_energy_over_polarisations_eV": 2.31, "polarisation_of_plasmon_and_onset": "across c", "lowest_plasmon_eV": 13.07, "interband_onset_eV": null, "reflectance_percent": {"450 nm": 57, "550 nm": 67, "633 nm": 64, "650 nm": 65}, "permittivity_at_633_nm": {"ε1": -9.3, "ε2": 19}, "interband_ε2": {"0.5 eV": 62, "0.75 eV": 38, "1 eV": 33, "1.25 eV": 30, "1.5 eV": 28, "2 eV": 18, "3 eV": 6.6, "5 eV": 6.2}, "plasmonic_quality_−ε1/ε2_at_633_nm": 0.5, "colour_CIELAB": {"L*": 85, "a*": -4, "b*": 8, "C*": 9}, "sunlight_absorbed_by_an_opaque_piece_percent": 34, "daylight_through_a_10_nm_film_percent": 27, "width_of_hyperbolic_range_eV": 0.0, "absorption_of_a_small_sphere_in_water_um2_per_um3": {"400 to 700 nm": 24, "700 to 1350 nm": 4.2}, "mean_interband_ε2_from_800_to_2500_nm": 36}, "structure": {"cell": {"a": 4.384, "c": 10.447}, "sites": [["Sr", "2g", 0, 0.5, 0.2494], ["Pt", "1a", 0, 0, 0], ["Pt", "2g", 0, 0.5, 0.6244], ["Ga", "1c", 0.5, 0.5, 0.5], ["Ga", "1d", 0, 0, 0.5], ["Ga", "2g", 0, 0.5, 0.865], ["Ge", "1b", 0.5, 0.5, 0]], "relaxed_in": "r²SCAN", "starting_structure": "a calculated one from the Alexandria database"}, "ground_state": {"method": "r²SCAN", "program": "dft", "energy_above_hull_meV_per_atom": 38, "magnetic_order": "none"}, "notes_on_the_results": {"notes": ["The free electrons' plasma energy is 4.70 eV (5.5 across c and 2.3 along c). The plasmon is given for light polarised across c, where the crystal conducts best. That polarisation's ε₁ first rises through zero at 6.23 eV, but with an ε₂ of 4.3 that is too damped to count as a plasmon. With such a loss a zero counts only if its width is under a fifth of its energy, and this one's width is more than that energy. The lowest zero that is sharp, or has little loss, is the plasmon at 13.07 eV.", "For light polarised across c, the ε₂ of the transitions between bands is already over 1 at 0.3 eV, the lowest energy that is looked at, so no onset is given. A clear window, in which it stays under 1 just above the plasmon, is looked for only where the plasmon lies under 5 eV.", "The absorption of a small sphere of it in water has no strong, clear peak between 0.5 and 5 eV, but rises to 77 μm² per μm³ by 5 eV. The sphere's plasmon needs ε₁ near −3.5 and a small ε₂.", "From 0.67 eV to 1.44 eV, ε₁ is negative for one polarisation and positive for another, and that is the widest of several such stretches. But to count as hyperbolic it has to be larger in size than ε₂ in both, and no such range is 0.05 eV wide. Within that stretch it comes nearest at 1.24 eV, where ε is −21 + 29i across c and 14 + 36i along c."]}, "run_times": {"this_property": ["r²SCAN single point with independent-particle optics (10 atoms, 294 k-points, 147-point k-mesh for the optics, 157 bands, k·p interpolation between the k-points): 91 s on 4 vCPUs (AMD EPYC)."]}}